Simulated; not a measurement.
{"formula": "C12H12N2OS", "space_group": "P2_1", "property": "electric field gradients and quadrupole couplings", "method": {"name": "r²SCAN+rVV10", "program": "dft", "known_error": "In our tests on 74 crystals, 83 quadrupole couplings of various elements lay typically 10% from the measured ones, and within 25% four times in five, though small ones can be far off."}, "notes": ["The gradients are for atoms at rest. Vzz is the tensor's principal value of largest size. A coupling is the size of eQVzz/h, for the isotope's tabulated quadrupole moment Q (Stone, IAEA, INDC(NDS)-0833, 2021). A site's number counts its element's sites in the structure's order.", "Our tests had no ²H, and no ¹⁴N in a molecule. Where water or a CH₃, NH₃ or NH₄ group turns, a measured coupling is an average, and can be far smaller.", "The remaining notes are on the crystal's structure and ground state.", "In a crystal of molecules, the gap in r²SCAN+rVV10 was typically 35 to 45% narrower than by G₀W₀ in our tests."], "caution": "Some of these results are doubtful; see the notes after them.", "values": {"sites": {"C1": {"Vzz_1e21_V_per_m2": 0.89, "asymmetry": 0.61}, "C2": {"Vzz_1e21_V_per_m2": 2.64, "asymmetry": 0.15}, "C3": {"Vzz_1e21_V_per_m2": -2.36, "asymmetry": 0.17}, "C4": {"Vzz_1e21_V_per_m2": 2.02, "asymmetry": 0.3}, "C5": {"Vzz_1e21_V_per_m2": 5.05, "asymmetry": 0.19}, "C6": {"Vzz_1e21_V_per_m2": 3.34, "asymmetry": 0.4}, "C7": {"Vzz_1e21_V_per_m2": 2.47, "asymmetry": 0.13}, "C8": {"Vzz_1e21_V_per_m2": 0.93, "asymmetry": 0.95}, "C9": {"Vzz_1e21_V_per_m2": -2.85, "asymmetry": 0.77}, "C10": {"Vzz_1e21_V_per_m2": -2.55, "asymmetry": 0.05}, "C11": {"Vzz_1e21_V_per_m2": 2.44, "asymmetry": 0.15}, "C12": {"Vzz_1e21_V_per_m2": 2.2, "asymmetry": 0.29}, "H1": {"Vzz_1e21_V_per_m2": 2.94, "asymmetry": 0.1, "isotope": "2H", "quadrupole_coupling_size_MHz": 0.204, "highest_NQR_line_MHz": 0.158}, "H2": {"Vzz_1e21_V_per_m2": 2.9, "asymmetry": 0.07, "isotope": "2H", "quadrupole_coupling_size_MHz": 0.2, "highest_NQR_line_MHz": 0.153}, "H3": {"Vzz_1e21_V_per_m2": 3.3, "asymmetry": 0.15, "isotope": "2H", "quadrupole_coupling_size_MHz": 0.228, "highest_NQR_line_MHz": 0.18}, "H4": {"Vzz_1e21_V_per_m2": 2.68, "asymmetry": 0.06, "isotope": "2H", "quadrupole_coupling_size_MHz": 0.185, "highest_NQR_line_MHz": 0.141}, "H5": {"Vzz_1e21_V_per_m2": 2.7, "asymmetry": 0.06, "isotope": "2H", "quadrupole_coupling_size_MHz": 0.187, "highest_NQR_line_MHz": 0.143}, "H6": {"Vzz_1e21_V_per_m2": 2.88, "asymmetry": 0.06, "isotope": "2H", "quadrupole_coupling_size_MHz": 0.199, "highest_NQR_line_MHz": 0.152}, "H7": {"Vzz_1e21_V_per_m2": 2.7, "asymmetry": 0.03, "isotope": "2H", "quadrupole_coupling_size_MHz": 0.187, "highest_NQR_line_MHz": 0.142}, "H8": {"Vzz_1e21_V_per_m2": 2.72, "asymmetry": 0.03, "isotope": "2H", "quadrupole_coupling_size_MHz": 0.188, "highest_NQR_line_MHz": 0.142}, "H9": {"Vzz_1e21_V_per_m2": 3.35, "asymmetry": 0.16, "isotope": "2H", "quadrupole_coupling_size_MHz": 0.231, "highest_NQR_line_MHz": 0.183}, "H10": {"Vzz_1e21_V_per_m2": 2.72, "asymmetry": 0.02, "isotope": "2H", "quadrupole_coupling_size_MHz": 0.188, "highest_NQR_line_MHz": 0.142}, "H11": {"Vzz_1e21_V_per_m2": 2.85, "asymmetry": 0.07, "isotope": "2H", "quadrupole_coupling_size_MHz": 0.197, "highest_NQR_line_MHz": 0.151}, "H12": {"Vzz_1e21_V_per_m2": 2.93, "asymmetry": 0.07, "isotope": "2H", "quadrupole_coupling_size_MHz": 0.203, "highest_NQR_line_MHz": 0.155}, "O": {"Vzz_1e21_V_per_m2": 16.1, "asymmetry": 0.59, "isotope": "17O", "quadrupole_coupling_size_MHz": 9.96, "highest_NQR_line_MHz": 2.82}, "N1": {"Vzz_1e21_V_per_m2": -7.48, "asymmetry": 0.22, "Vzz_axis": "at 84° to the line to its nearest atom, an H", "isotope": "14N", "quadrupole_coupling_size_MHz": 3.7, "highest_NQR_line_MHz": 2.97}, "N2": {"Vzz_1e21_V_per_m2": -6.34, "asymmetry": 0.19, "Vzz_axis": "at 90° to the line to its nearest atom, an H", "isotope": "14N", "quadrupole_coupling_size_MHz": 3.13, "highest_NQR_line_MHz": 2.5}, "S": {"Vzz_1e21_V_per_m2": 21.1, "asymmetry": 0.58, "isotope": "33S", "quadrupole_coupling_size_MHz": 35.3, "highest_NQR_line_MHz": 18.6}}}, "structure": {"cell": {"a": 5.162, "b": 9.988, "c": 10.626, "beta": 103.08}, "sites": [["C", "2a", 0.0509, 0, 0.2914], ["C", "2a", 0.0313, 0.4252, 0.4862], ["C", "2a", 0.0665, 0.6024, 0.7879], ["C", "2a", 0.0681, 0.5019, 0.5992], ["C", "2a", 0.1198, 0.2233, 0.796], ["C", "2a", 0.1308, 0.7869, 0.1766], ["C", "2a", 0.1849, 0.453, 0.398], ["C", "2a", 0.2518, 0.9016, 0.2673], ["C", "2a", 0.2413, 0.3516, 0.9773], ["C", "2a", 0.2579, 0.607, 0.6188], ["C", "2a", 0.3758, 0.5558, 0.4209], ["C", "2a", 0.4147, 0.6345, 0.5311], ["H", "2a", 0.0334, 0.6354, 0.8798], ["H", "2a", 0.1141, 0.8453, 0.5317], ["H", "2a", 0.137, 0.8852, 0.9938], ["H", "2a", 0.1321, 0.1162, 0.8166], ["H", "2a", 0.1478, 0.243, 0.6991], ["H", "2a", 0.1597, 0.3947, 0.3099], ["H", "2a", 0.2796, 0.7108, 0.1729], ["H", "2a", 0.3589, 0.8581, 0.3588], ["H", "2a", 0.3642, 0.745, 0.776], ["H", "2a", 0.4011, 0.9502, 0.2246], ["H", "2a", 0.436, 0.2128, 0.4508], ["H", "2a", 0.4977, 0.5723, 0.3516], ["O", "2a", 0.3381, 0.2881, 0.8876], ["N", "2a", 0.0214, 0.8384, 0.0463], ["N", "2a", 0.2521, 0.6662, 0.7346], ["S", "2a", 0.4427, 0.4341, 0.0979]], "relaxed_in": "r²SCAN+rVV10", "starting_structure": "a measured one from the Crystallography Open Database"}, "ground_state": {"method": "r²SCAN+rVV10", "program": "dft", "energy_above_hull_meV_per_atom": 183, "magnetic_order": "none"}, "notes_on_the_results": {"notes": ["By Löwdin's projections, N1's p orbital along the axis of Vzz holds 1.58 electrons, and the two across it 1.23 each on average; N2's p orbital along the axis of Vzz holds 1.56 electrons, and the two across it 1.24 each on average. These counts move charge from anions to cations, so they compare only between sites with like neighbours, and to about 0.03 electron. In our tests such counts followed large changes of a gradient, but not always those of about 10%.", "Where the asymmetry is near 1, Vzz's sign and axis say little."]}, "run_times": {"this_property": ["r²SCAN+rVV10 single point with electric field gradients (56 atoms, 72 k-points): 18 s on 16 vCPUs (AMD EPYC).", "r²SCAN+rVV10 single point (56 atoms, 72 k-points): 38 s on 16 vCPUs (AMD EPYC).", "Together these used 15 vCPU-minutes."]}}